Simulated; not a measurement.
{"formula": "BaPdZrS3", "space_group": "P2_1/m", "property": "band gap", "method": {"name": "HSE06, without phonons or spin–orbit coupling, but for the values that name the coupling", "program": "dft", "known_error": "In our tests on nine compounds of Pd, Pt or Ir without moments, none an oxide, fluoride or chloride, HSE06 missed the measured gap by 0.3 eV on average, either way."}, "notes": ["The change that spin–orbit coupling makes to the gap is from HSE06 made self-consistent with it.", "Coordinates of k are in the reciprocal axes of the conventional cell."], "caution": "The crystal's structure or ground state is in some doubt; see the notes after the results.", "values": {"band_gap_eV": 0.41, "gap_type": "indirect", "valence_top_at": "Γ", "conduction_bottom_at": "zone-boundary point k = (0, 0, 0.5)", "least_direct_gap_eV": 0.51, "least_direct_gap_at": "zone-boundary point k = (0, 0, 0.5)", "band_gap_with_spin_orbit_eV": 0.41, "least_direct_gap_with_spin_orbit_eV": 0.51}, "structure": {"cell": {"a": 7.927, "b": 3.887, "c": 9.236, "beta": 109.25}, "sites": [["Ba", "2e", 0.2382, 0.25, 0.2753], ["Pd", "2e", 0.0837, 0.25, 0.6148], ["Zr", "2e", 0.7, 0.25, 0.1702], ["S", "2e", 0.1011, 0.25, 0.8757], ["S", "2e", 0.5435, 0.25, 0.865], ["S", "2e", 0.7361, 0.25, 0.4496]], "relaxed_in": "r²SCAN", "starting_structure": "a calculated one from the Alexandria database"}, "ground_state": {"method": "r²SCAN", "program": "dft", "energy_above_hull_meV_per_atom": 36, "band_gap_eV": 0.0, "magnetic_order": "none"}, "notes_on_the_results": {"notes": ["The remaining notes are on the crystal's structure and ground state.", "The ground state's bands, in r²SCAN, touch or overlap only slightly, and that functional can close a real gap."]}, "run_times": {"this_property": ["HSE06 single point with band energies, 5 runs (12 atoms): from 57 s (18 k-points, bands at 1 k-point) to 2.8 min (70 k-points, bands at 1 k-point) on 16 vCPUs (AMD EPYC), summing to 9.6 min.", "HSE06 single point, 4 runs (12 atoms): from 42 s (18 k-points) to 2.2 min (70 k-points) on 16 vCPUs, summing to 5.7 min.", "r²SCAN+SOC single point with band energies (12 atoms, 120 k-points, with a search for the band edges): 6.0 min on 16 vCPUs (AMD EPYC).", "HSE06+SOC single point (12 atoms, 36 k-points): 5.0 min on 16 vCPUs (AMD EPYC).", "HSE06+SOC single point with band energies (12 atoms, 36 k-points, bands at 5 k-points): 4.2 min on 32 vCPUs (AMD EPYC).", "Together these used 9.2 vCPU-hours."]}}